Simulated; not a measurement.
{"formula": "NbRh2Al3", "space_group": "P4/mmm", "property": "plasma frequency and Fermi velocity", "method": {"name": "r²SCAN", "program": "The DFT code and BoltzTraP2 26.3.1", "known_error": "In our tests on 28 metals, its plasma frequencies missed the measured ones by 13% in the median and were mostly too high, most of all in the magnets Fe and FeSn, at 1.7 and 2.6 times the measured."}, "notes": ["BoltzTraP2 interpolated the bands from 546 irreducible k-points. The sums over the Fermi surface are at 300 K, without spin–orbit coupling. The plasma frequency is Drude's, unscreened. All electrons are taken to have one mean free path λ, which isn't calculated. Correlations that make electrons heavier are left out."], "values": {"plasma_frequency_eV": 4.33, "rms_fermi_velocity_1e5_m_per_s": 5.06, "resistivity_times_mean_free_path_1e-16_ohm_m2": 15.2, "lowest_plasma_frequency_eV": 4.02, "highest_plasma_frequency_eV": 4.48, "resistivity_times_mean_free_path_along_best_axis_1e-16_ohm_m2": 13.8, "resistivity_times_mean_free_path_along_worst_axis_1e-16_ohm_m2": 19.0}, "structure": {"cell": {"a": 2.952, "c": 9.883}, "sites": [["Nb", "1a", 0, 0, 0], ["Rh", "2g", 0, 0, 0.3473], ["Al", "1d", 0.5, 0.5, 0.5], ["Al", "2h", 0.5, 0.5, 0.197]], "relaxed_in": "r²SCAN", "starting_structure": "a calculated one from the Alexandria database"}, "ground_state": {"method": "r²SCAN", "program": "dft", "energy_above_hull_meV_per_atom": 30, "magnetic_order": "none"}, "notes_on_the_results": {"notes": ["The plasma frequency is 4.48 eV in the ab plane and 4.02 along c, with a root mean square of 4.33. On their own k-mesh, these sums have 0.40 states per eV and atom at the Fermi level.", "The resistivity times λ is 13.8 × 10⁻¹⁶ Ω m² in the ab plane and 19.0 along c, with a harmonic mean of 15.2."]}, "run_times": {"this_property": ["r²SCAN single point with band energies, 4 runs (6 atoms, 484 k-points): from 10 s (bands at 98 k-points) to 15 s (bands at 320 k-points) on 4 vCPUs (AMD EPYC), summing to 48 s.", "r²SCAN single point with band energies (6 atoms, 484 k-points, bands at 546 k-points): 6 s on 16 vCPUs (AMD EPYC).", "BoltzTraP2, band interpolation and Boltzmann transport, 3 runs (6 atoms): from 10 s (5 bands, 98 irreducible k-points) to 11 s (6 bands, 546 irreducible k-points) on 4 vCPUs (AMD EPYC), summing to 32 s.", "Together these used 6.9 vCPU-minutes."]}}